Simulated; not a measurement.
{"material": "amorphous Hf₇₁Al₂₂Ti₇ oxide", "nominal_atomic_percent": {"Al": 7.61, "Hf": 24.57, "O": 65.4, "Ti": 2.42}, "how_its_cells_were_made": "The learned potential PET-MAD-S 1.6 cooled 6 melts of about 101 atoms (starting temperature 4200 to 4500 K) at 91 to 98 K/ps, with its pressure corrected to DFT's, to 45% of their starting temperature, and then to 300 K in a few ps. VASP, in r²SCAN+rVV10 without spin, then relaxed each glass's atoms and volume at 0 K. Springs kept the hot anions from pairing. So fast a quench leaves more disorder than a real glass has, and the composition may really crystallise or unmix.", "cell": "Number 3 of 6. One cell's values scatter about the glass's.", "atoms_in_the_cell": {"Al": 8, "Hf": 25, "O": 66, "Ti": 2}, "structure": {"method": "A learned potential's quench, last relaxed in r²SCAN+rVV10 by our DFT code.", "cubic_cell_side_angstrom": 10.603, "positions_angstrom": {"Al": [[7.68, 0.98, 7.42], [3.31, 0.52, 1.66], [5.7, 4.48, 0.04], [4.14, 1.79, 6.53], [2.8, 2.76, 3.91], [2.92, 10.6, 8.84], [0.91, 3.88, 8.22], [8.24, 3.85, 0.86]], "Hf": [[9.24, 4.3, 6.16], [4.06, 7.74, 10.22], [5.17, 9.32, 7.08], [1.93, 5.78, 5.09], [8.01, 1.66, 4.53], [3.1, 3.36, 10.15], [0.59, 6.91, 8.17], [6.87, 7.51, 4.82], [4.55, 5.61, 2.47], [0.53, 0.18, 3.52], [2.28, 8.28, 2.76], [0.61, 9.36, 0.34], [7.33, 6.67, 8.27], [8.22, 0.86, 1.37], [10.22, 1.46, 9.29], [9.87, 7.2, 3.36], [5.48, 1.12, 9.68], [5.67, 4.55, 5.4], [5.73, 2.71, 2.55], [10.46, 3.68, 3.13], [3.79, 5.89, 7.85], [5.16, 10.1, 3.85], [9.18, 9.19, 6.63], [1.75, 9.02, 5.99], [0.6, 5.8, 0.47]], "O": [[8.4, 2.76, 2.42], [4.4, 3.83, 1.21], [3.18, 6.65, 3.48], [2.26, 7.09, 6.76], [6.57, 0.85, 3.21], [9.04, 2.37, 0.06], [4.87, 7.66, 8.24], [7.31, 4.48, 9.95], [0.17, 5.17, 9.2], [0.42, 8.83, 7.47], [2.13, 4.66, 0.71], [3.76, 5.31, 5.87], [7.88, 2.61, 6.53], [9.16, 0.17, 8.02], [5.39, 3.02, 6.77], [0.2, 8.95, 2.52], [4.54, 5.66, 9.93], [8.4, 7.27, 2.04], [5.77, 6.08, 3.91], [7.04, 8.21, 6.84], [1.74, 4.25, 3.83], [3.62, 1.42, 0.19], [2.39, 9.81, 4.2], [5.14, 7.24, 1.34], [5.05, 8.49, 5.23], [0.07, 7.61, 10.12], [9.78, 4.68, 1.38], [4.25, 9.78, 9.73], [7.56, 5.56, 5.53], [8.85, 8.09, 4.87], [2.46, 6.91, 9.2], [6.3, 10.57, 8.11], [4.36, 3.92, 3.74], [0.08, 10.14, 5.41], [5.83, 5.36, 7.51], [9.67, 10.58, 0.25], [1.17, 2.06, 3.13], [8.25, 4.79, 7.84], [2.82, 2.26, 5.56], [0.56, 5.11, 6.68], [6.66, 3.15, 4.31], [0.88, 6.62, 2.27], [7.09, 9.82, 0.8], [1.26, 2.63, 9.61], [2.68, 4.25, 8.3], [2.41, 8.21, 0.75], [6.6, 4.52, 1.68], [5.16, 3.21, 9.44], [9.17, 7.29, 7.71], [7.25, 1.97, 8.87], [7.06, 7.43, 10.07], [4.94, 0.4, 5.72], [1.27, 10.54, 9.43], [3.1, 9.69, 7.3], [1.05, 7.58, 4.62], [6.56, 8.73, 3.24], [9.99, 5.33, 4.27], [6.38, 1.77, 0.8], [7.85, 0.09, 5.82], [3.93, 1.56, 2.97], [10.23, 2.82, 7.67], [1.66, 10.6, 1.68], [3.81, 1.39, 8.25], [4.05, 9.61, 2.26], [9.2, 0.49, 3.15], [9.69, 2.81, 4.76]], "Ti": [[6.97, 8.09, 1.24], [6.81, 3.6, 8.14]]}}, "density": {"method": "The volume that VASP's r²SCAN+rVV10 gave after the learned potential's quench.", "known_error": "It was 4% from the measured density (root mean square) in 45 oxide glasses and dense films.", "g_per_cm3": 8.12}, "thermal_conductivity": {"method": "Calculated by the harmonic theory of Allen and Feldman, in r²SCAN+rVV10 without spin, by our plane-wave PAW DFT code. That relaxed the cell's atoms again at its volume, to 0.003 eV/Å, and found its force constants by perturbation theory, at 500 eV and Γ. They were interpolated to 4×4×4 wavevectors, with the long-ranged forces of the Born charges. A mode's diffusivity sums its couplings to the others by the heat flux, and we gave that sum's delta function a Gaussian's standard deviation of 1.2 meV, which is four spacings of the lower half of the modes. The modes have Bose–Einstein statistics, and the structure is frozen at every temperature. Anharmonicity, the long free paths of sound waves, any electrons' heat and a film's interfaces are left out.", "known_error": "It usually reads low, and it failed its check on films. For about 55 bulk oxide glasses at room temperature, it gave a median 0.8 of the measured value, and 0.65 to 1.1 for eight in ten. About a quarter of those were measured as diffusivities, which we multiplied by our own heat capacities. For 19 oxide and nitride films the median was 0.8 too, but that range was 0.5 to 1.6, and it predicted the changes between one laboratory's films no better than assuming none. In–Zn and In–Ga–Zn oxides read 0.45 to 0.75, and no oxide of Hf or Zr could be checked. Other temperatures are nearly unchecked, and the cold values can be much lower still, as Si₃N₄'s was at 100 K.", "at_300_k_w_per_m_k": 0.858, "along_x_y_and_z_at_300_k_w_per_m_k": [0.849, 0.817, 0.907], "by_temperature_w_per_m_k": {"100 K": 0.391, "150 K": 0.554, "200 K": 0.685, "250 K": 0.785, "300 K": 0.858, "400 K": 0.952, "500 K": 1.0, "600 K": 1.04}}, "dielectric_response": {"method": "Perturbation theory in r²SCAN+rVV10 by our DFT code, on a shifted 2×2×2 mesh, with the ions' part from the harmonic modes at Γ. One soft mode can dominate that part in a cell.", "known_error": "These weren't themselves checked against measurements. In 356 oxide cells both constants were a median 2% above those of a method in VASP, whose static constant erred by about 25% against measured oxides. That one was 1.6 to 1.8 times too high for five of nine films with much La or Zr, and only 0.4 to 0.6 of the four highest measured constants, those of Nb₂O₅, SrTa₂O₆, LaLuO₃ and a bismuth borate.", "electronic_dielectric_constant": 4.19, "static_dielectric_constant": 18.5, "mean_born_charges_e": {"Al": 2.94, "Hf": 4.97, "O": -2.38, "Ti": 4.77}}, "run_times": ["r²SCAN+rVV10 relaxation, perturbation theory with a field and Allen–Feldman sums in our DFT code (101 atoms): 765 s on 16 vCPUs (AMD EPYC)."]}